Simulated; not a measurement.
{"formula": "Nb11W5", "space_group": "Pm-3m", "property": "optical response and colour of a metal", "method": {"name": "r²SCAN", "program": "dft", "known_error": "In our tests on 21 metals, its reflectance near 633 nm missed the measured one by 4 percentage points in the median, but by 19 to 28 in copper, TiN and AuAl₂, and in an earlier test by 38 in VN."}, "notes": ["The spectrum is that of independent particles, without local fields or spin–orbit coupling. The free electrons' damping isn't calculated, but taken as 0.1 eV. The transitions between bands are smeared by 0.1 eV, and their lifetimes, which would smooth peaks and dips, are left out.", "A reflectance is a flat surface's at normal incidence, and the colour is that of its mirror reflection in daylight. They and ε are means over polarisations. The film is free-standing and has that mean ε, and the sunlight is AM1.5G. The sphere is far smaller than the wavelength, and a value for a range is a mean over photon energy.", "The lowest plasmon is taken as the first energy at which ε₁ rises through zero with an ε₂ under 2, or under 5 if that zero is sharp. The strongest peak of energy loss can lie far higher. Over 8 eV ε₁ often grazes zero, so the plasmon can be many eV wide, and another zero could have counted. Its energy hasn't been tested against measurement."], "values": {"unscreened_plasma_energy_of_free_electrons_eV": 7.81, "lowest_plasmon_eV": 11.82, "interband_onset_eV": null, "reflectance_percent": {"450 nm": 55, "550 nm": 56, "633 nm": 57, "650 nm": 58}, "permittivity_at_633_nm": {"ε1": -2.7, "ε2": 21}, "interband_ε2": {"0.5 eV": 33, "0.75 eV": 17, "1 eV": 15, "1.25 eV": 17, "1.5 eV": 19, "2 eV": 20, "3 eV": 21, "5 eV": 24}, "plasmonic_quality_−ε1/ε2_at_633_nm": 0.13, "colour_CIELAB": {"L*": 79, "a*": 0, "b*": 1, "C*": 1}, "sunlight_absorbed_by_an_opaque_piece_percent": 32, "daylight_through_a_10_nm_film_percent": 20, "absorption_of_a_small_sphere_in_water_um2_per_um3": {"400 to 700 nm": 12, "700 to 1350 nm": 4.5}, "mean_interband_ε2_from_800_to_2500_nm": 18}, "structure": {"cell": {"a": 6.508}, "sites": [["Nb", "3c", 0, 0.5, 0.5], ["Nb", "8g", 0.2483, 0.2483, 0.2483], ["W", "1a", 0, 0, 0], ["W", "1b", 0.5, 0.5, 0.5], ["W", "3d", 0.5, 0, 0]], "relaxed_in": "r²SCAN", "starting_structure": "a calculated one from the Open Quantum Materials Database"}, "ground_state": {"method": "r²SCAN", "program": "dft", "energy_above_hull_meV_per_atom": 18, "magnetic_order": "none"}, "notes_on_the_results": {"notes": ["The mean ε₁ first rises through zero at 2.54 eV, but with an ε₂ of 21 that is too damped to count as a plasmon. The lowest zero that is sharp, or has little loss, is the plasmon at 11.82 eV.", "Up to 8 eV, the mean ε₂ of the transitions between bands has local peaks of 22 at 2.2 eV and 25 at 4.9 eV. It is already over 1 at 0.3 eV, the lowest energy that is looked at, so no onset is given. A clear window, in which it stays under 1 just above the plasmon, is looked for only where the plasmon lies under 5 eV.", "Between 0.5 and 5 eV, a small sphere of it in water absorbs with its most prominent peak at 3.84 eV, where its cross-section for each volume is 28 μm² per μm³ and ε is 0.50 + 14i. The sphere's plasmon needs ε₁ near −3.5 and a small ε₂."]}, "run_times": {"this_property": ["r²SCAN single point with independent-particle optics (16 atoms, 256 k-points, 274 bands, k·p interpolation between the k-points): 2.7 min on 4 vCPUs (AMD EPYC)."]}}